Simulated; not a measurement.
{"formula": "Sr8P5Br", "space_group": "I-4", "property": "Bader charges", "method": {"name": "r²SCAN+rVV10, with Bader's analysis of the density", "program": "our DFT code", "known_error": "In our tests on over 100 crystals, our DFT code's and VASP's mean charges of an element differed by 0.01 e in the median, and by about 0.3 e at most, in perchlorates, where our DFT code's match a calculation with all the electrons."}, "notes": ["A Bader charge is not an oxidation state: in a salt it's usually smaller, and in an alloy it also counts how the atoms share the space.", "Our own script averages the atoms' charges, and gives any maximum of the density on a bond between two like atoms of a non-metal or metalloid to those atoms.", "The remaining notes are on the crystal's structure and ground state.", "The gap in r²SCAN+rVV10 is typically 20 to 30% too narrow, by our tests."], "structure": {"cell": {"a": 9.292, "c": 9.235}, "sites": [["Sr", "8g", 0.0681, 0.3091, 0.9311], ["Sr", "8g", 0.0741, 0.1686, 0.3088], ["P", "2a", 0, 0, 0], ["P", "8g", 0.1335, 0.2473, 0.6207], ["Br", "2c", 0, 0.5, 0.25]], "relaxed_in": "r²SCAN+rVV10", "starting_structure": "a calculated one from the Alexandria database"}, "values": {"mean_charges_e": {"Sr": 1.39, "P": -2.05, "Br": -0.91}, "mean_basin_volumes_Å3": {"Sr": 20.2, "P": 40.2, "Br": 36.7}}, "ground_state": {"method": "r²SCAN+rVV10", "program": "our DFT code", "energy_above_hull_meV_per_atom": 0, "magnetic_order": "none"}, "run_times": {"this_property": ["Our DFT code, r²SCAN+rVV10 single point with Bader charges (14 atoms, 96 k-points): 49 s on 4 vCPUs (Intel Xeon)."]}}